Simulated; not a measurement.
{"formula": "AuTaTe5", "space_group": "Cmcm", "property": "surface energy and work function", "of": {"face": "(0 2 1)", "terminations": ["Te, with Te at 1.50 Å, Au at 1.88 Å and Te at 2.71 Å beneath it as cut", "Te, with Te at 1.21 Å, Ta at 1.98 Å and Te at 2.76 Å beneath it as cut"]}, "method": {"name": "r²SCAN+rVV10 on a slab", "program": "dft", "known_error": "In our r²SCAN tests, work functions were 0.2 eV too low on average and up to 0.7 (37 faces of 16 crystals), and five elements' mean surface energies within 21% of measurement; compounds' are untested."}, "notes": ["The surface stress is rough: in our test on one face of a metal, it went from 0.8 to 1.9 N/m with the mesh and the thickness.", "Layers, chains or molecules can stay where the learned potential left them, with forces under the limit, so the outer atoms' moves are unsure.", "The cut isn't flat, but goes round some atoms.", "The slab's two sides differ, so its energy and stress are their means, and any pair of numbers is in the order of the terminations.", "The slab is bare and stoichiometric. A learned potential (PET-OMat) chose its cut and starting positions, from which r²SCAN+rVV10 relaxed it, with its middle held. A reconstruction may have been missed, and no other thickness was tried.", "The values leave out spin–orbit coupling."], "structure": {"cell": {"a": 3.803, "b": 13.762, "c": 15.798}, "sites": [["Au", "4a", 0, 0, 0], ["Ta", "4c", 0, 0.5025, 0.25], ["Te", "4c", 0, 0.1578, 0.25], ["Te", "8f", 0, 0.1071, 0.6544], ["Te", "8f", 0, 0.395, 0.5875]], "relaxed_in": "r²SCAN+rVV10", "starting_structure": "a guess, made by putting other elements into another crystal's structure, and relaxing or resizing it with learned potentials", "slab": {"atoms": 28, "thickness_A": 12.6, "surface_cell": {"a": 3.8, "b": 17.34, "gamma": 83.7}}}, "values": {"mean_surface_energy_J_per_m2": 0.33, "work_function_eV": [4.96, 4.97], "mean_tensile_surface_stress_averaged_over_directions_N_per_m": 0.2, "outer_atoms_move_out_from_slab_middle_A": [{"Te": -0.54}, {"Te": -0.5}]}, "ground_state": {"method": "r²SCAN+rVV10", "program": "dft", "energy_above_hull_meV_per_atom": 0, "magnetic_order": "none"}, "notes_on_the_results": {"notes": ["The cut breaks 1.5 Au–Te (2.85 Å) and 1.5 Ta–Te (2.93 Å) bonds per nm², besides 3.1 Te–Te (3.28 Å) contacts, for the two new faces together.", "Another cut of this face gives 0.39 J/m², as the mean of its two sides."]}, "run_times": {"this_property": ["The learned potential PET-OMat, first guess at the structure, which DFT may not use (14 atoms): 11 s on 4 vCPUs (AMD EPYC).", "The learned potential PET-OMat, screening and relaxations of candidate slabs, 3 runs (at most 112 atoms): from 2.2 min (1 face) to 8.3 min (15 faces) on 16 vCPUs (AMD EPYC), summing to 14 min.", "r²SCAN+rVV10 relaxation in a fixed cell, 5 runs (cell with vacuum): from 27 s (28 atoms, 30 k-points, 4 steps) to 10 min (56 atoms, 20 k-points, 12 steps) on 16 vCPUs, summing to 30 min.", "r²SCAN+rVV10 single point, 9 runs: from 34 s (28 atoms, 60 k-points, cell with vacuum) to 5.3 min (56 atoms, 30 k-points, cell with vacuum) on 16 vCPUs, summing to 21 min.", "Together these used 17 vCPU-hours.", "These runs were for 5 cuts of its faces together."]}}